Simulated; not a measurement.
{"formula": "BaMn(BO3)2", "space_group": "R-3", "property": "Bader charges", "method": {"name": "r²SCAN+U (U = 1.7 eV on Mn), with Bader's analysis of the density", "program": "our DFT code", "known_error": "In our tests on over 100 crystals, our DFT code's and VASP's mean charges of an element differed by 0.01 e in the median, and by about 0.3 e at most, in perchlorates, where our DFT code's match a calculation with all the electrons."}, "notes": ["A Bader charge is not an oxidation state: in a salt it's usually smaller, and in an alloy it also counts how the atoms share the space.", "Our own script averages the atoms' charges, and gives any maximum of the density on a bond between two like atoms of a non-metal or metalloid to those atoms.", "The remaining notes are on the crystal's structure and ground state.", "In our tests on oxides, the gap in r²SCAN with a U missed measured ones by 0.5 eV on average, and was about as often too wide as too narrow.", "r²SCAN+U can choose the wrong magnetic order, or give one to a crystal that really has none."], "caution": "The crystal's structure or ground state is in some doubt; see the notes after the results.", "values": {"mean_charges_e": {"Ba": 1.68, "Mn": 2.11, "B": 2.41, "O": -1.44}, "mean_basin_volumes_Å3": {"Ba": 23.9, "Mn": 6.6, "B": 1.6, "O": 14.0}}, "structure": {"cell": {"a": 4.866, "c": 17.244}, "sites": [["Ba", "3a", 0, 0, 0], ["Mn", "3b", 0, 0, 0.5], ["B", "6c", 0, 0, 0.225], ["O", "18f", 0.0217, 0.4296, 0.8975]], "relaxed_in": "r²SCAN+U (U = 1.7 eV on Mn)", "starting_structure": "a calculated one from the Alexandria database"}, "ground_state": {"method": "r²SCAN+U", "program": "our DFT code", "energy_above_hull_meV_per_atom": 21, "magnetic_order": "antiferromagnetic", "kind_of_order_is_decided_in_this_method": false}, "notes_on_the_results": {"notes": ["The remaining notes are on the crystal's structure and ground state.", "The magnetic order is undecided, since the lowest states are too close to rank with confidence.", "The gap depends on the order: in r²SCAN+U and on the same k-points, another state, with a net moment of 3.0 μB per formula unit, has a gap that is 0.08 eV narrower."]}, "run_times": {"this_property": ["Our DFT code, r²SCAN+U single point with Bader charges (20 atoms, 200 k-points, spin-polarised): 15 s on 16 vCPUs (AMD EPYC)."]}}